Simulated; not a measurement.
{"formula": "Cs2KMn3F12", "space_group": "C2/c", "property": "Bader charges", "method": {"name": "r²SCAN+U (U = 1.7 eV on Mn), with Bader's analysis of the density", "program": "our DFT code", "known_error": "In our tests on over 100 crystals, our DFT code's and VASP's mean charges of an element differed by 0.01 e in the median, and by about 0.3 e at most, in perchlorates, where our DFT code's match a calculation with all the electrons."}, "notes": ["A Bader charge is not an oxidation state: in a salt it's usually smaller, and in an alloy it also counts how the atoms share the space.", "Our own script averages the atoms' charges, and gives any maximum of the density on a bond between two like atoms of a non-metal or metalloid to those atoms.", "The remaining notes are on the crystal's structure and ground state.", "In our tests on five chlorides and bromides, the gap in r²SCAN with a U was up to 1.5 eV too narrow. We have tested no fluoride, whose gap may be several eV too narrow.", "r²SCAN+U can choose the wrong magnetic order, or give one to a crystal that really has none."], "caution": "The crystal's structure or ground state is in some doubt; see the notes after the results.", "structure": {"cell": {"a": 13.145, "b": 7.61, "c": 12.611, "beta": 108.52}, "sites": [["Cs", "8f", 0.1912, 0.2135, 0.3244], ["K", "4e", 0, 0.7266, 0.25], ["Mn", "4a", 0, 0, 0], ["Mn", "4b", 0, 0.5, 0], ["Mn", "4c", 0.25, 0.25, 0], ["F", "8f", 0.0116, 0.0318, 0.146], ["F", "8f", 0.0519, 0.2327, 0.533], ["F", "8f", 0.0718, 0.4621, 0.1479], ["F", "8f", 0.1246, 0.4474, 0.9616], ["F", "8f", 0.164, 0.0773, 0.0354], ["F", "8f", 0.2015, 0.1842, 0.8526]], "relaxed_in": "r²SCAN+U (U = 1.7 eV on Mn)", "starting_structure": "a calculated one from the Materials Project"}, "values": {"mean_charges_e": {"Cs": 0.95, "K": 0.91, "Mn": 2.04, "F": -0.74}, "mean_basin_volumes_Å3": {"Cs": 36.7, "K": 18.5, "Mn": 7.7, "F": 15.3}}, "ground_state": {"method": "r²SCAN+U", "program": "our DFT code", "energy_above_hull_meV_per_atom": 0, "magnetic_order": "ferromagnetic", "kind_of_order_is_decided_in_this_method": false}, "notes_on_the_results": {"notes": ["The remaining notes are on the crystal's structure and ground state.", "The magnetic order is undecided, since the lowest states are too close to rank with confidence."]}, "run_times": {"this_property": ["Our DFT code, r²SCAN+U single point with Bader charges (36 atoms, 72 k-points, spin-polarised): 84 s on 16 vCPUs (AMD EPYC)."]}}